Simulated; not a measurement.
{"formula": "Ag2CdGeTe3Se", "space_group": "Cm", "property": "point defect", "of": {"defect": "Sb on Ge's site"}, "method": {"name": "HSE06 supercell at one k-point, with the atoms held where r²SCAN+rVV10 left them after a search in PBEsol, and corrected for its size", "program": "VASP 6.6.1, with our DFT code for the band gap and the permittivities, our DFT code for the step to the valence-band top, and pydefect 0.10.1 for the correction", "known_error": "Twenty donors' levels were 0.13 eV from measured ones on average, but the eight deeper than 0.1 eV were 0.3 off and the worst 1.2. Any check of this hybrid's levels against measurement, here or in the notes, used r²SCAN's step from the supercell's highest filled level to the valence-band top. None was repeated with the hybrid's own step, which is used here. That step is calculated in our DFT code, and is taken to be the same in VASP."}, "notes": ["Charges from +1 to −1 were calculated, in a supercell of 48 atoms whose images lie 11.6 Å apart. There, at one mean-value k-point, away from Γ, VASP relaxed twelve defect structures with PBEsol, and then, with r²SCAN+rVV10, the best at each charge that the defect held. A relaxation stops, often at its first step in the second functional, once it is predicted to gain under 4 meV more in the first or 8 meV in the second, and that gain is counted. One that runs out of steps may have up to 50 meV left. The size correction (after Kumagai and Oba) uses a static permittivity of 11.3 to 12.0 by axis, from our DFT code's perturbation theory with r²SCAN. That functional gives this crystal a direct gap of only 0.30 eV, so the permittivity is a rough one, from a coarse k-mesh that avoids the points of high symmetry.", "Only the nearest neighbours are listed, so longer bonds may be left out.", "The remaining notes are on the crystal's structure and ground state.", "The ground state's two gaps alone don't show whether spin–orbit coupling has inverted the bands.", "r²SCAN+rVV10 puts Cu's and Ag's filled d levels too high, so such a compound's gap is typically 0.6 to 1.1 eV too narrow, and can close.", "With spin–orbit coupling a gap in r²SCAN+rVV10 is usually too narrow, unless the bands are inverted, so it needn't be nearer the real one than the gap without."], "caution": "Some of these results are doubtful; see the notes after them.", "structure": {"cell": {"a": 8.714, "b": 8.848, "c": 7.561, "beta": 124.39}, "sites": [["Ag", "4b", 0, 0.2339, 0], ["Cd", "2a", 0.5094, 0, 0.4776], ["Ge", "2a", 0.0196, 0, 0.4802], ["Te", "2a", 0.6554, 0, 0.2217], ["Te", "4b", 0.1229, 0.234, 0.7317], ["Se", "2a", 0.1312, 0, 0.2537]], "relaxed_in": "r²SCAN+rVV10", "starting_structure": "a calculated one from the Open Quantum Materials Database"}, "values": {"host_band_gap_eV": 0.64, "stable_charges": [1, 0], "transition_levels": [{"charges": "+1/0", "above_valence_band_eV": 0.49, "below_conduction_band_eV": 0.14}]}, "ground_state": {"method": "r²SCAN+rVV10", "program": "our DFT code", "energy_above_hull_meV_per_atom": 27, "magnetic_order": "none"}, "notes_on_the_results": {"notes": ["VASP then ran HSE06 on three of the defect's structures and on the perfect cell, with the atoms held. Those are the states that were stable in r²SCAN or might become so, and the hybrid hasn't tested any other charge. The valence-band top is the perfect cell's highest level, moved by HSE06's own step from its k-point to the true top, and the gap of 0.6 eV is HSE06's by our DFT code. These values leave out spin–orbit coupling, which narrows the ground state's gap by 0.11 eV. The step from the perfect cell's highest filled level to the valence-band top is 0.38 eV, by two HSE06 runs in our DFT code on r²SCAN+rVV10's structures: the perfect supercell at its one k-point, and the crystal's own cell on a k-mesh. Having only one k-point shifts that level, usually downwards through the exact exchange, and counting the step from it cancels that error.", "As the Fermi level rises through the gap, the defect's charge goes from +1 to 0. (+1/0) lies 0.49 eV above the valence-band top and 0.14 eV below the conduction-band bottom. No negative state was found to be stable in the gap (though the crossing (0/−1) lies only 0.12 eV inside the conduction band).", "Counting from the valence-band top, the study from r²SCAN+rVV10's energies, in the same gap, has (+1/0) at 0.39 eV; (0/−1) at 0.64 eV.", "At a charge of +1, it has 1 Se at 2.58 Å and 3 Te at 2.77 Å, where Ge had 1 Se at 2.40 Å and 3 Te at 2.61 Å. At a charge of 0, with one unpaired electron and 70% of the atoms' spin on one Se and three Te, it has 1 Se at 2.68 Å and 3 Te at 2.86 to 2.90 Å, where Ge had 1 Se at 2.40 Å and 3 Te at 2.61 Å.", "Not every starting structure settled in the search for a distortion that traps an electron at a charge of +1, so a lower state at a charge of 0 may have been missed."]}, "run_times": {"this_property": ["Our DFT code, r²SCAN single point, 2 runs (8 atoms): 9 s (36 k-points) and 26 s (180 k-points) on 4 vCPUs (AMD EPYC).", "Our DFT code, r²SCAN single point with band energies (8 atoms, 100 k-points, bands at 147 k-points): 17 s on 16 vCPUs (AMD EPYC).", "Our DFT code, r²SCAN single point with band energies, 3 runs (8 atoms): from 18 s (75 k-points, bands at 4 k-points) to 22 s (100 k-points, bands at 30 k-points) on 4 vCPUs (AMD EPYC), summing to 59 s.", "Our DFT code, HSE06 single point with band energies, 2 runs (8 atoms, 75 k-points): 2.5 min (bands at 3 k-points) and 5.2 min (bands at 5 k-points) on 16 vCPUs (AMD EPYC).", "Our DFT code, HSE06 single point (8 atoms, 75 k-points): 2.1 min on 16 vCPUs (AMD EPYC).", "Our DFT code, r²SCAN DFPT permittivity and Born charges with their ground state (8 atoms, 32 k-points): 3.3 min on 16 vCPUs (AMD EPYC).", "Our DFT code, r²SCAN DFPT Γ-point phonons with their ground state (8 atoms, 32 k-points): 12 min on 16 vCPUs (AMD EPYC).", "pydefect, finite-size charge corrections, 18 runs: 2 to 3 s each on 4 vCPUs, summing to 44 s.", "Our DFT code, HSE06 single point of the perfect supercell for the step to the valence-band top (48 atoms, 1 k-point): 54 s on 16 vCPUs (Intel Xeon).", "Our DFT code, HSE06 single point with band edges for the step to the valence-band top (8 atoms, 100 k-points): 59 s on 16 vCPUs (Intel Xeon).", "Its runs, timed or not, include those on the perfect crystal, and the semilocal search for the defect's structures."]}}